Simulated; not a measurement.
{"formula": "Mn2CoZnN", "space_group": "P4/mmm", "property": "electric field gradients and quadrupole couplings", "method": {"name": "r²SCAN", "program": "dft", "known_error": "In our tests on 74 crystals, none a known magnet or with a U, 83 quadrupole couplings lay typically 10% from the measured ones, but small ones can be far off, and in four salts with nearly degenerate d orbitals Fe's Mössbauer splittings were mostly 1.6 to 3 times too large."}, "notes": ["The gradients are for atoms at rest. Vzz is the tensor's principal value of largest size. A coupling is the size of eQVzz/h, for the isotope's tabulated quadrupole moment Q (Stone, IAEA, INDC(NDS)-0833, 2021).", "The gradients are those of the magnetic state, whose order, uneven filling of the orbitals or slight distortion can give a site a gradient or an asymmetry that the structure's symmetry forbids. Where it makes a site's atoms differ, the largest is given. An NQR line leaves out the hyperfine field of that order, which would split it.", "The remaining notes are on the crystal's structure and ground state.", "r²SCAN can give a metal moments that are too large, or that the real one lacks, and can choose the wrong order.", "r²SCAN's large moments on Mn made several metals' volumes over 5% too large in our tests."], "caution": "Some of these results are doubtful; see the notes after them.", "values": {"sites": {"Mn": {"Vzz_1e21_V_per_m2": -6.41, "asymmetry": 0.23, "isotope": "55Mn", "quadrupole_coupling_size_MHz": 51.1, "highest_NQR_line_MHz": 15.2}, "Co": {"Vzz_1e21_V_per_m2": -5.73, "asymmetry": 0.0, "Vzz_axis": "along c (towards a neighbouring N)", "isotope": "59Co", "quadrupole_coupling_size_MHz": 58.2, "highest_NQR_line_MHz": 12.5}, "Zn": {"Vzz_1e21_V_per_m2": -0.45, "asymmetry": 0.0, "isotope": "67Zn", "quadrupole_coupling_size_MHz": 1.34, "highest_NQR_line_MHz": 0.402}, "N": {"Vzz_1e21_V_per_m2": 0.04, "asymmetry": 0.0, "isotope": "14N", "quadrupole_coupling_size_MHz": 0.022, "highest_NQR_line_MHz": 0.017}}}, "structure": {"cell": {"a": 3.939, "c": 3.755}, "sites": [["Mn", "2e", 0, 0.5, 0.5], ["Co", "1a", 0, 0, 0], ["Zn", "1c", 0.5, 0.5, 0], ["N", "1b", 0, 0, 0.5]], "relaxed_in": "r²SCAN", "starting_structure": "a calculated one from the Alexandria database"}, "ground_state": {"method": "r²SCAN", "program": "dft", "energy_above_hull_meV_per_atom": 71, "magnetic_order": "ferromagnetic", "kind_of_order_is_decided_in_this_method": false}, "notes_on_the_results": {"notes": ["By Löwdin's projections, Co's d orbitals hold 7.84 electrons, and dxy + dx²−y² − (dxz + dyz)/2 − dz² is +0.24, with z along the axis of Vzz. These counts move charge from anions to cations, so they compare only between sites with like neighbours, and to about 0.03 electron. A positive imbalance makes Vzz more positive, but uneven p orbitals, which aren't counted, often outweigh it.", "At Mn, Zn and N, a coarser mesh of k-points may change the gradient by up to a quarter, or by 0.04 × 10²¹ V/m² where it is small.", "The remaining notes are on the crystal's structure and ground state.", "The magnetic order is undecided, since the lowest states are too close to rank with confidence."]}, "run_times": {"this_property": ["r²SCAN single point with electric field gradients (5 atoms, 6,750 k-points, spin-polarised): 47 s on 16 vCPUs (AMD EPYC).", "r²SCAN single point with electric field gradients (5 atoms, 3,168 k-points, spin-polarised): 68 s on 4 vCPUs (AMD EPYC).", "r²SCAN single point (5 atoms, 1,600 k-points, spin-polarised): 52 s on 4 vCPUs (AMD EPYC).", "Together these used 21 vCPU-minutes."]}}